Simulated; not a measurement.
{"formula": "AuInSn", "space_group": "P4_2/mmc", "property": "optical response and colour of a metal", "method": {"name": "r²SCAN", "program": "dft", "known_error": "In our tests on 21 metals, its reflectance near 633 nm missed the measured one by 4 percentage points in the median, but by 19 to 28 in copper, TiN and AuAl₂, and in an earlier test by 38 in VN."}, "notes": ["The spectrum is that of independent particles, without local fields or spin–orbit coupling. The free electrons' damping isn't calculated, but taken as 0.1 eV. The transitions between bands are smeared by 0.1 eV, and their lifetimes, which would smooth peaks and dips, are left out.", "A reflectance is a flat surface's at normal incidence, and the colour is that of its mirror reflection in daylight. They and ε are means over polarisations. The film is free-standing and has that mean ε, and the sunlight is AM1.5G. The sphere is far smaller than the wavelength, and a value for a range is a mean over photon energy.", "r²SCAN puts the filled d bands of Au too high, so any transitions from them begin too low, in a true metal by some tenths of an eV.", "The lowest plasmon is taken as the first energy at which ε₁ rises through zero with an ε₂ under 2, or under 5 if that zero is sharp. The strongest peak of energy loss can lie far higher. Over 8 eV ε₁ often grazes zero, so the plasmon can be many eV wide, and another zero could have counted. Its energy hasn't been tested against measurement.", "The remaining notes are on the crystal's structure and ground state.", "r²SCAN puts grey tin, the reference for Sn, about 0.1 eV per atom too far below white tin, the metal (against the real difference in Mehl et al., arXiv:2010.07168). So a metal's formation energy can be about 0.1 eV too high for each Sn atom, as our fit to measured intermetallics also finds, with a wide scatter. That changes its energy above the hull only where elemental Sn is a competing phase."], "values": {"unscreened_plasma_energy_of_free_electrons_eV": 6.6, "least_unscreened_plasma_energy_over_polarisations_eV": 6.21, "polarisation_of_plasmon_and_onset": "none, as they are those of the mean ε", "lowest_plasmon_eV": 12.57, "interband_onset_eV": null, "reflectance_percent": {"450 nm": 69, "550 nm": 76, "633 nm": 74, "650 nm": 74}, "permittivity_at_633_nm": {"ε1": -21, "ε2": 28}, "interband_ε2": {"0.5 eV": 63, "0.75 eV": 44, "1 eV": 40, "1.25 eV": 47, "1.5 eV": 38, "2 eV": 26, "3 eV": 11, "5 eV": 3.4}, "plasmonic_quality_−ε1/ε2_at_633_nm": 0.74, "colour_CIELAB": {"L*": 89, "a*": -2, "b*": 4, "C*": 5}, "sunlight_absorbed_by_an_opaque_piece_percent": 25, "daylight_through_a_10_nm_film_percent": 17, "width_of_hyperbolic_range_eV": 0.0, "absorption_of_a_small_sphere_in_water_um2_per_um3": {"400 to 700 nm": 12, "700 to 1350 nm": 3.0}, "mean_interband_ε2_from_800_to_2500_nm": 45}, "structure": {"cell": {"a": 4.705, "c": 6.627}, "sites": [["Au", "2c", 0, 0.5, 0], ["In", "2e", 0, 0, 0.25], ["Sn", "2f", 0.5, 0.5, 0.25]], "relaxed_in": "r²SCAN", "starting_structure": "a calculated one from the Alexandria database"}, "ground_state": {"method": "r²SCAN", "program": "dft", "energy_above_hull_meV_per_atom": 19, "magnetic_order": "none"}, "notes_on_the_results": {"notes": ["The free electrons' plasma energy is 6.60 eV (6.8 across c and 6.2 along c). With the transitions between bands, the lowest plasmon lies at 12.57 eV, where the mean ε₁ rises through zero and ε₂, with the free electrons' part, is 0.79.", "The mean ε₂ of the transitions between bands is already over 1 at 0.3 eV, the lowest energy that is looked at, so no onset is given. A clear window, in which it stays under 1 just above the plasmon, is looked for only where the plasmon lies under 5 eV.", "At 633 nm, depending on the polarisation, it reflects 75% across c and 71% along c, a contrast of 4 points.", "The absorption of a small sphere of it in water has no strong, clear peak between 0.5 and 5 eV, but rises to 155 μm² per μm³ by 5 eV. The sphere's plasmon needs ε₁ near −3.5 and a small ε₂."]}, "run_times": {"this_property": ["r²SCAN single point with independent-particle optics (6 atoms, 392 k-points, 196-point k-mesh for the optics, 90 bands, k·p interpolation between the k-points): 45 s on 4 vCPUs (AMD EPYC)."]}}